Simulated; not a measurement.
{"formula": "Sr3Ir4Ge4", "space_group": "I-43m", "property": "optical response and colour of a metal", "method": {"name": "r²SCAN", "program": "dft", "known_error": "In our tests on 21 metals, its reflectance near 633 nm missed the measured one by 4 percentage points in the median, but by 19 to 28 in copper, TiN and AuAl₂, and in an earlier test by 38 in VN."}, "notes": ["The spectrum is that of independent particles, without local fields or spin–orbit coupling. The free electrons' damping isn't calculated, but taken as 0.1 eV. The transitions between bands are smeared by 0.1 eV, and their lifetimes, which would smooth peaks and dips, are left out.", "A reflectance is a flat surface's at normal incidence, and the colour is that of its mirror reflection in daylight. They and ε are means over polarisations. The film is free-standing and has that mean ε, and the sunlight is AM1.5G. The sphere is far smaller than the wavelength, and a value for a range is a mean over photon energy. The dip is the lowest clear local minimum from 390 to 750 nm, and its place is only rough.", "The lowest plasmon is taken as the first energy at which ε₁ rises through zero with an ε₂ under 2, or under 5 if that zero is sharp. The strongest peak of energy loss can lie far higher. Over 8 eV ε₁ often grazes zero, so the plasmon can be many eV wide, and another zero could have counted. Its energy hasn't been tested against measurement."], "values": {"unscreened_plasma_energy_of_free_electrons_eV": 2.17, "lowest_plasmon_eV": 13.73, "interband_onset_eV": null, "reflectance_percent": {"450 nm": 33, "550 nm": 41, "633 nm": 40, "650 nm": 41}, "permittivity_at_633_nm": {"ε1": 3.0, "ε2": 11}, "dip_in_reflectance": {"wavelength_nm": 440, "reflectance_percent": 32}, "interband_ε2": {"0.5 eV": 80, "0.75 eV": 29, "1 eV": 11, "1.25 eV": 18, "1.5 eV": 19, "2 eV": 11, "3 eV": 9.8, "5 eV": 7.2}, "colour_CIELAB": {"L*": 70, "a*": -5, "b*": 7, "C*": 8}, "sunlight_absorbed_by_an_opaque_piece_percent": 53, "daylight_through_a_10_nm_film_percent": 36, "absorption_of_a_small_sphere_in_water_um2_per_um3": {"400 to 700 nm": 17, "700 to 1350 nm": 7.8}, "mean_interband_ε2_from_800_to_2500_nm": 25}, "structure": {"cell": {"a": 7.71}, "sites": [["Sr", "6b", 0, 0.5, 0.5], ["Ir", "8c", 0.1328, 0.1328, 0.1328], ["Ge", "8c", 0.3127, 0.3127, 0.3127]], "relaxed_in": "r²SCAN", "starting_structure": "a calculated one, made by putting other elements into a structure from the Materials Project or the Crystallography Open Database and relaxing it with the learned potential PET-OMat"}, "ground_state": {"method": "r²SCAN", "program": "dft", "energy_above_hull_meV_per_atom": 0, "magnetic_order": "none"}, "notes_on_the_results": {"notes": ["The mean ε₁ first rises through zero at 0.22 eV, but with an ε₂ of 131 that is too damped to count as a plasmon. The lowest zero that is sharp, or has little loss, is the plasmon at 13.73 eV.", "Up to 8 eV, the mean ε₂ of the transitions between bands has local peaks of 20 at 1.4 eV, 12 at 3.3 eV, 11 at 4.4 eV and 6.3 at 6.8 eV. It is already over 1 at 0.3 eV, the lowest energy that is looked at, so no onset is given. A clear window, in which it stays under 1 just above the plasmon, is looked for only where the plasmon lies under 5 eV.", "Between 0.5 and 5 eV, a small sphere of it in water absorbs with its most prominent peak at 3.88 eV, where its cross-section for each volume is 36 μm² per μm³ and ε is 1.8 + 8.2i. By 5 eV that cross-section has risen further, to 61. The sphere's plasmon needs ε₁ near −3.5 and a small ε₂."]}, "run_times": {"this_property": ["r²SCAN single point with independent-particle optics (11 atoms, 7×7×7 k-mesh, 179 bands, k·p interpolation between the k-points): 81 s on 4 vCPUs (AMD EPYC)."]}}